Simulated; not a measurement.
{"material": "amorphous SiO₂/largely crystalline HfO₂ with an oxide layer of 75% V and 25% Be", "family": "dipole layers between amorphous silica and largely crystalline hafnia", "design": {"dopant": "Be", "codopant": "V", "share": 75}, "added_cations_1e14_per_cm2": {"Be": 1.81, "V": 5.44}, "method": "Learned potentials made this structure. NEP89 quenched the two films, and PET-MAD relaxed them, and then, with every mass set to 25 u, melted the middle of the stack at 5000 K, held it at 3200 K for 4.5 ps, cooled it to 1400 K in 9 ps and then to 100 K, and relaxed it. r²SCAN at 500 eV (PAW, Γ point, dipole correction) then relaxed it for up to 12 steps, towards 0.12 eV/Å. Atoms tagged 0 stayed where the potentials put them, and those tagged 2 moved as one body. The undoped stacks' and crystalline oxides' values were calculated beforehand in the DFT code, with the same PAW files. A threshold shift is the vacuum step of a blank, which is the same stack with a layer of HfO₂, less this stack's.", "check_against_measurements": "This method missed its check: for six elements, differences between mean shifts were 0.32 V off, where 0.25 was allowed and predicting no change gives 0.44. That supports a large change's direction, and not its size. The other quantities are unchecked. No measured shift was compared for Be. No measured shift was compared for V.", "limits": "There is no silicon channel, gate metal or fixed charge, and the layer was put at the interface by hand. The potentials have no explicit long-range electrostatics. PET-MAD's energies favour large dipoles more than r²SCAN's do, so it probably exaggerates differences between layers. The slab's free faces can set its gap. The melt's height is fixed by an assumed volume for each oxide, which the added thickness mostly repeats.", "note": "This is one small glass. Its step scatters from glass to glass by 0.6 to 1.2 V, depending on the layer, so only the mean of many is a prediction. A state's shares are as the DFT code divides it among the atoms, and another division would give other shares.", "zero_of_the_shifts": "The blank only adds HfO₂ to HfO₂, which should shift nothing, yet its vacuum step lies 0.26 ± 0.05 V from that of the stack with no layer, for an unknown cause. So the zero of these shifts is unsure by about that much, and those from the blank were mostly more negative than the measured ones.", "threshold_shift_of_all_cells_V": {"mean": 0.0, "standard_error": 0.072, "cells": 127, "mean_from_the_stack_with_no_layer": 0.265}, "r2SCAN": {"vacuum_step_hafnia_less_silica_eV": -1.187, "slab_gap_eV": 1.853, "highest_filled_state_shares": {"O": 0.95, "Si": 0.0, "Hf": 0.05, "V": 0.0, "Be": 0.0}, "lowest_empty_state_shares": {"O": 0.26, "Si": 0.01, "Hf": 0.01, "V": 0.72, "Be": 0.0}, "threshold_shift_V": -0.042, "largest_force_left_eV_per_angstrom": 0.058, "dopants": {"Be": {"effective_coordination_number": 3.88, "oxygen_bond_angstrom": 1.641, "share_of_its_oxygens_on_Si": 0.0, "share_of_its_oxygens_on_Hf": 1.0}, "V": {"effective_coordination_number": 3.95, "oxygen_bond_angstrom": 1.724, "share_of_its_oxygens_on_Si": 0.2, "share_of_its_oxygens_on_Hf": 0.45}}, "Si_O_Si_bridges": 46, "oxygens_on_one_Si": 4, "O_O_bonds": 0}, "structure_from_the_learned_potentials": {"cell_angstrom": [10.5, 10.5, 30.0], "elements": "O Si O O Si Si O O O O O Si O Si O Si O O Si O O O O Si Si O Si O Si O Si O O O Si Si O O Si O O O Si O Si O Si Si Si O O O Si Si O O O Si O O O O O O O Si O O O O O O O O O Hf Hf O O O O O O O O Hf O O O O O O O Hf O O O O O O Hf Hf O O O O Hf O Hf Hf O O O Hf Hf O O O O Hf O O O Hf O Hf O O O Hf Hf Hf O Hf O Hf O Hf Hf Hf Hf O O Hf O V O O V O O V Be O V O O O O O O Be O O O O V V O", "tags": "1000001100100110001011011011110010101011100100010011000011100010000010102122111222221221122212122111122111111221111212211121222222222211112211111111111111111111111111111", "positions_angstrom": [[8.338, 9.496, 9.912], [5.124, 1.172, 6.506], [5.323, 3.706, 8.844], [8.865, 1.651, 6.209], [7.66, 2.62, 6.728], [10.136, 1.412, 7.179], [8.428, 1.191, 13.143], [3.924, 0.424, 10.56], [8.237, 4.099, 6.476], [4.528, 6.225, 8.85], [10.428, 8.511, 12.436], [8.641, 9.618, 8.336], [7.549, 8.554, 5.484], [3.704, 2.088, 13.553], [2.931, 2.883, 12.413], [0.167, 6.698, 8.87], [8.772, 8.165, 7.634], [3.753, 8.69, 9.311], [2.915, 10.012, 9.705], [9.89, 0.076, 8.057], [9.746, 4.212, 10.424], [4.773, 1.092, 12.856], [0.75, 8.021, 8.074], [9.537, 7.343, 11.789], [1.064, 9.636, 12.205], [2.434, 0.303, 8.37], [7.188, 8.796, 10.831], [7.998, 7.831, 11.834], [2.285, 3.707, 11.195], [3.379, 4.385, 10.267], [5.025, 7.752, 8.895], [9.002, 6.321, 5.666], [6.101, 1.799, 10.58], [10.246, 2.674, 8.208], [9.74, 1.633, 12.313], [6.013, 2.256, 9.041], [2.724, 1.308, 14.6], [3.163, 4.462, 7.447], [10.312, 2.799, 9.824], [1.351, 4.856, 11.854], [6.25, 9.875, 11.575], [3.552, 1.296, 6.126], [1.809, 5.321, 7.145], [1.047, 7.337, 15.155], [9.44, 5.14, 6.694], [1.423, 5.681, 8.698], [2.34, 0.419, 6.76], [10.259, 4.558, 11.951], [8.935, 7.883, 6.026], [7.305, 10.165, 7.612], [1.671, 9.648, 10.699], [10.075, 3.173, 12.791], [4.047, 4.688, 8.839], [1.264, 8.144, 6.525], [5.156, 1.198, 8.144], [0.493, 4.634, 6.424], [6.225, 7.864, 9.947], [5.278, 0.654, 11.4], [9.526, 1.654, 10.687], [9.471, 5.82, 8.172], [0.996, 1.225, 6.354], [10.416, 8.448, 5.621], [9.564, 5.892, 12.532], [2.024, 6.709, 6.278], [6.22, 2.295, 6.016], [6.49, 9.203, 6.563], [7.465, 2.416, 8.332], [5.609, 8.139, 7.419], [10.177, 7.128, 10.316], [2.268, 9.375, 6.238], [1.38, 2.709, 10.28], [5.518, 10.246, 5.829], [4.457, 5.069, 24.466], [2.725, 3.499, 19.177], [6.942, 10.318, 22.698], [8.416, 3.318, 24.085], [8.959, 6.45, 20.506], [5.732, 8.704, 20.8], [2.578, 0.077, 18.099], [1.692, 3.315, 22.699], [4.459, 8.567, 24.462], [6.939, 3.319, 22.702], [9.664, 3.326, 22.498], [4.46, 1.568, 24.463], [0.202, 5.017, 20.836], [5.827, 5.069, 22.992], [4.417, 10.32, 22.505], [5.902, 3.601, 19.179], [9.316, 2.182, 15.522], [1.692, 6.814, 22.701], [2.017, 1.563, 24.513], [9.712, 1.57, 24.451], [8.263, 1.375, 20.22], [0.578, 5.065, 22.984], [2.912, 5.946, 20.079], [7.271, 8.569, 24.514], [2.016, 5.062, 24.514], [0.326, 1.619, 20.865], [6.551, 8.656, 16.521], [8.019, 4.665, 20.644], [1.577, 1.683, 19.197], [0.581, 8.564, 22.982], [4.413, 6.82, 22.507], [5.34, 5.112, 20.914], [8.38, 8.386, 20.893], [7.91, 0.663, 17.171], [6.864, 1.847, 18.754], [4.633, 3.095, 14.474], [4.55, 6.972, 20.25], [0.582, 1.564, 22.981], [7.272, 1.567, 24.512], [5.48, 0.396, 18.644], [0.204, 10.439, 18.933], [9.367, 10.113, 20.423], [4.334, 3.27, 20.4], [2.017, 8.566, 24.513], [3.116, 1.386, 20.459], [6.941, 6.818, 22.703], [1.694, 10.315, 22.696], [10.328, 6.625, 16.784], [0.281, 3.283, 18.887], [1.324, 1.984, 16.931], [9.71, 5.07, 24.458], [9.376, 3.158, 20.342], [9.712, 8.566, 24.453], [8.418, 6.816, 24.086], [4.412, 3.323, 22.508], [9.664, 6.819, 22.497], [7.27, 5.068, 24.516], [3.162, 3.314, 24.092], [8.418, 10.316, 24.083], [5.829, 1.567, 22.991], [9.667, 10.318, 22.497], [3.164, 10.314, 24.089], [0.452, 8.64, 20.766], [9.791, 3.561, 16.943], [5.63, 1.654, 20.867], [1.382, 5.189, 19.081], [3.164, 6.814, 24.092], [5.83, 8.568, 22.991], [4.526, 10.423, 20.269], [6.902, 6.667, 19.671], [9.825, 6.193, 18.765], [1.591, 8.886, 19.11], [4.659, 7.362, 18.221], [8.249, 0.96, 14.923], [9.084, 5.22, 16.199], [6.417, 0.975, 15.026], [2.146, 8.564, 14.934], [5.504, 6.169, 16.005], [8.451, 3.182, 18.387], [5.41, 2.167, 15.76], [7.072, 8.256, 20.005], [0.462, 0.589, 12.601], [2.442, 0.896, 16.389], [6.383, 2.96, 16.77], [3.276, 8.762, 20.154], [3.715, 8.216, 15.562], [9.356, 8.425, 17.043], [1.479, 7.246, 18.071], [7.72, 9.353, 18.9], [6.628, 4.983, 19.909], [0.949, 4.877, 17.069], [8.767, 9.948, 15.1], [4.082, 1.562, 16.71], [2.228, 9.174, 13.278], [7.962, 9.417, 17.204], [5.111, 7.572, 16.597], [1.549, 9.862, 15.868]]}, "structure_after_r2SCAN": {"cell_angstrom": [10.5, 10.5, 30.0], "elements": "O Si O O Si Si O O O O O Si O Si O Si O O Si O O O O Si Si O Si O Si O Si O O O Si Si O O Si O O O Si O Si O Si Si Si O O O Si Si O O O Si O O O O O O O Si O O O O O O O O O Hf Hf O O O O O O O O Hf O O O O O O O Hf O O O O O O Hf Hf O O O O Hf O Hf Hf O O O Hf Hf O O O O Hf O O O Hf O Hf O O O Hf Hf Hf O Hf O Hf O Hf Hf Hf Hf O O Hf O V O O V O O V Be O V O O O O O O Be O O O O V V O", "tags": "1000001100100110001011011011110010101011100100010011000011100010000010102122111222221221122212122111122111111221111212211121222222222211112211111111111111111111111111111", "positions_angstrom": [[8.343, 9.502, 9.91], [5.124, 1.172, 6.506], [5.323, 3.706, 8.844], [8.865, 1.651, 6.209], [7.66, 2.62, 6.728], [10.136, 1.412, 7.179], [8.536, 1.256, 13.212], [3.946, 0.423, 10.578], [8.237, 4.099, 6.476], [4.528, 6.225, 8.85], [10.513, 8.516, 12.45], [8.641, 9.618, 8.336], [7.549, 8.554, 5.484], [3.848, 2.177, 13.554], [3.021, 2.928, 12.417], [0.167, 6.698, 8.87], [8.772, 8.165, 7.634], [3.753, 8.69, 9.311], [2.934, 10.022, 9.707], [9.89, 0.076, 8.057], [9.798, 4.235, 10.418], [4.857, 1.121, 12.866], [0.75, 8.021, 8.074], [9.585, 7.373, 11.799], [1.133, 9.661, 12.216], [2.434, 0.303, 8.37], [7.205, 8.791, 10.831], [8.044, 7.861, 11.844], [2.326, 3.722, 11.21], [3.399, 4.405, 10.269], [5.025, 7.752, 8.895], [9.002, 6.321, 5.666], [6.123, 1.795, 10.573], [10.246, 2.674, 8.208], [9.815, 1.664, 12.326], [6.013, 2.256, 9.041], [2.879, 1.429, 14.629], [3.163, 4.462, 7.447], [10.347, 2.81, 9.828], [1.403, 4.888, 11.854], [6.27, 9.87, 11.577], [3.552, 1.296, 6.126], [1.809, 5.321, 7.145], [1.35, 7.432, 15.147], [9.44, 5.14, 6.694], [1.423, 5.681, 8.698], [2.34, 0.419, 6.76], [10.311, 4.59, 11.942], [8.935, 7.883, 6.026], [7.305, 10.165, 7.612], [1.69, 9.657, 10.692], [10.16, 3.205, 12.777], [4.047, 4.688, 8.839], [1.264, 8.144, 6.525], [5.156, 1.198, 8.144], [0.493, 4.634, 6.424], [6.232, 7.866, 9.947], [5.31, 0.654, 11.404], [9.564, 1.675, 10.704], [9.471, 5.82, 8.172], [0.996, 1.225, 6.354], [10.416, 8.448, 5.621], [9.618, 5.919, 12.533], [2.024, 6.709, 6.278], [6.22, 2.295, 6.016], [6.49, 9.203, 6.563], [7.465, 2.416, 8.332], [5.609, 8.139, 7.419], [10.186, 7.147, 10.312], [2.268, 9.375, 6.238], [1.416, 2.725, 10.293], [5.518, 10.246, 5.829], [4.83, 5.224, 24.463], [3.088, 3.669, 19.22], [7.315, 10.473, 22.696], [8.79, 3.474, 24.083], [9.318, 6.603, 20.512], [6.113, 8.864, 20.784], [2.906, 0.229, 18.08], [2.065, 3.47, 22.697], [4.833, 8.722, 24.46], [7.312, 3.475, 22.7], [10.037, 3.482, 22.495], [4.833, 1.723, 24.46], [0.563, 5.182, 20.842], [6.2, 5.224, 22.99], [4.79, 10.476, 22.503], [6.28, 3.75, 19.165], [9.631, 2.279, 15.51], [2.065, 6.97, 22.699], [2.39, 1.718, 24.51], [10.085, 1.726, 24.449], [8.633, 1.531, 20.208], [0.952, 5.221, 22.982], [3.261, 6.166, 20.064], [7.644, 8.725, 24.511], [2.39, 5.218, 24.512], [0.691, 1.774, 20.862], [6.85, 8.779, 16.537], [8.378, 4.813, 20.627], [1.937, 1.852, 19.213], [0.955, 8.72, 22.98], [4.786, 6.976, 22.505], [5.704, 5.258, 20.898], [8.75, 8.543, 20.875], [8.191, 0.812, 17.12], [7.234, 1.995, 18.726], [4.821, 3.187, 14.419], [4.932, 7.129, 20.225], [0.955, 1.72, 22.979], [7.646, 1.723, 24.51], [5.808, 0.587, 18.62], [0.556, 10.588, 18.931], [9.732, 10.271, 20.421], [4.722, 3.409, 20.399], [2.39, 8.722, 24.511], [3.491, 1.527, 20.439], [7.314, 6.973, 22.701], [2.068, 10.471, 22.694], [10.659, 6.729, 16.786], [0.648, 3.451, 18.908], [1.598, 2.14, 16.961], [10.083, 5.226, 24.456], [9.74, 3.314, 20.347], [10.085, 8.722, 24.451], [8.791, 6.972, 24.084], [4.785, 3.479, 22.505], [10.038, 6.975, 22.495], [7.643, 5.223, 24.513], [3.536, 3.47, 24.089], [8.791, 10.472, 24.081], [6.202, 1.723, 22.989], [10.041, 10.474, 22.495], [3.537, 10.47, 24.086], [0.827, 8.795, 20.764], [10.197, 3.656, 16.931], [6.013, 1.804, 20.866], [1.747, 5.361, 19.092], [3.537, 6.97, 24.089], [6.203, 8.724, 22.988], [4.912, 10.578, 20.267], [7.255, 6.827, 19.668], [10.181, 6.334, 18.774], [1.949, 9.033, 19.105], [4.993, 7.411, 18.153], [8.504, 1.072, 15.014], [9.459, 5.3, 16.184], [6.649, 1.103, 15.041], [2.433, 8.666, 14.918], [5.858, 6.281, 15.918], [8.83, 3.294, 18.345], [5.668, 2.328, 15.724], [7.446, 8.417, 19.992], [0.534, 0.616, 12.603], [2.712, 1.028, 16.41], [6.642, 3.137, 16.723], [3.668, 8.926, 20.092], [4.029, 8.295, 15.48], [9.636, 8.514, 17.034], [1.802, 7.412, 18.058], [8.065, 9.536, 18.888], [6.989, 5.134, 19.904], [1.322, 5.024, 17.082], [9.054, 10.057, 15.155], [4.334, 1.722, 16.674], [2.35, 9.268, 13.259], [8.271, 9.536, 17.18], [5.423, 7.66, 16.531], [1.875, 9.937, 15.907]]}, "run_times": ["melt and quench of 2 cells with the learned potential PET-MAD, 64 runs (169 atoms): 3,076 to 5,686 s each on 4 vCPUs (AMD EPYC, Intel Xeon).", "r²SCAN relaxation, 127 runs (169 atoms): 107 to 1,197 s each on 16 vCPUs (AMD EPYC, Intel Xeon).", "HSE06 single point, 4 runs (169 atoms): 589 to 665 s each on 16 vCPUs (AMD EPYC)."]}